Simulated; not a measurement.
{"material": "amorphous SiO₂/largely crystalline HfO₂ with an oxide layer of 50% Ho and 50% W", "family": "dipole layers between amorphous silica and largely crystalline hafnia", "design": {"dopant": "W", "codopant": "Ho", "share": 50}, "added_cations_1e14_per_cm2": {"Ho": 3.63, "W": 3.63}, "method": "Learned potentials made this structure. NEP89 quenched the two films, and PET-MAD relaxed them, and then, with every mass set to 25 u, melted the middle of the stack at 5000 K, held it at 3200 K for 4.5 ps, cooled it to 1400 K in 9 ps and then to 100 K, and relaxed it. r²SCAN in our DFT code at 500 eV (PAW, Γ point, dipole correction) then relaxed it for up to 12 steps, towards 0.12 eV/Å. Atoms tagged 0 stayed where the potentials put them, and those tagged 2 moved as one body. The undoped stacks' and crystalline oxides' values were calculated beforehand in our DFT code, with the same PAW files. A threshold shift is the vacuum step of a blank, which is the same stack with a layer of HfO₂, less this stack's. The learned potential is poor for open 4f shells, so it melted Y in place of Ho, and only the DFT relaxation tells the two apart. There Ho is trivalent, with its 4f electrons held in the core, so their levels are left out of the gap.", "check_against_measurements": {"summary": "This method missed its check against measured shifts twice. At first, against the stack with no layer, only three of La, Al, Y, Mg and Sc had the right sign, where four were asked. The blank was brought in after that, and Ti, Ta, Sr and three lanthanides were tried, the last with Y standing in for them in the melt. Differences between layers were then 0.32 V off (root mean square), where 0.25 was allowed and predicting no change gives 0.44. Against the blank, ten of the 11 shifts were too negative, and two of the three measured as positive weren't reproduced. The most negative shift was about twice the largest reported for it, and for the four new elements with negative measured shifts, differences were no better than predicting none. So the check supports a large change's direction, and not its size. Most measured doses are unknown, and two values are inferred from abstracts. The other elements, and the gap, thickness and energy, are unchecked.", "properties": {"threshold shift": {"bar": "missed, with differences between layers 0.32 V off, where 0.25 was allowed and predicting no change gives 0.44, and two of three measured positive shifts not reproduced", "least_change_taken_as_resolved": "0.75 V"}}}, "limits": "There is no silicon channel, gate metal or fixed charge, and the layer was put at the interface by hand. The potentials have no explicit long-range electrostatics. PET-MAD's energies favour large dipoles more than r²SCAN's do, so it probably exaggerates differences between layers. The slab's free faces can set its gap. The melt's height is fixed by an assumed volume for each oxide, which the added thickness mostly repeats.", "caution": "Some of these results are doubtful; see the notes after them.", "zero_of_the_shifts": "The blank only adds HfO₂ to HfO₂, which should shift nothing, yet its vacuum step lies 0.26 ± 0.05 V from that of the stack with no layer, for an unknown cause. So the zero of these shifts is unsure by about that much, and those from the blank were mostly more negative than the measured ones. This layer's mean shift is negative from the blank and positive from the stack with no layer, so the calculation doesn't show which way it moves a threshold.", "cells": 126, "threshold_shift_V": {"mean": -0.226, "standard_error": 0.082}, "added_thickness_angstrom": {"mean": 3.403, "standard_error": 0.025}, "slab_gap_r2SCAN_plus_HSE06_opening_eV": {"mean": 3.935, "standard_error": 0.048}, "energy_per_cation_from_crystalline_oxide_eV": {"mean": -0.124, "standard_error": 0.029}, "single_cells_shifts_V": [0.84, -0.21, -0.35, 0.01, 0.0, 1.88, -0.16, -0.67, -0.11, -0.75, -0.86, -0.93, 0.48, -0.61, 0.5, -1.13, -1.32, -1.35, 1.51, 1.34, -0.42, 0.22, 0.32, 0.42, -1.15, -0.67, -1.01, -1.29, -1.82, -1.08, 0.54, -0.38, -0.17, -0.94, 0.46, -2.36, -0.61, -0.8, 1.13, 0.3, -0.65, -0.51, -1.72, -1.22, -0.58, -0.85, 0.29, 0.79, 0.21, -0.22, -0.41, 0.22, 0.05, -0.0, 0.79, 0.11, -1.79, -0.73, -0.14, -0.02, -1.26, -0.21, 0.5, -0.38, 0.82, 0.29, 2.38, -0.63, -0.05, 0.95, -0.9, -0.36, 0.46, -0.45, -0.5, -1.86, -1.4, -0.85, -1.54, 0.2, 0.04, 1.01, -1.06, -1.47, -1.38, 0.17, -0.71, -1.18, -1.24, 2.53, -1.27, -0.85, 0.16, -0.59, 1.8, -1.12, -0.03, 0.32, -0.55, -1.78, 1.27, 1.25, -1.2, 0.11, 0.95, 0.71, -0.64, -0.23, 0.22, -0.76, -0.41, -0.6, -0.11, -0.05, 0.73, 0.23, -0.85, -1.73, -0.92, 0.93, 1.74, 0.04, -0.65, -0.21, 0.67, 0.58], "report": "Means over 126 cells, each ± its standard error. Learned potentials melted, quenched and relaxed them, and r²SCAN relaxed their middles further.\nLeft out: 1 because the gap was under 0.2 eV; 1 because an atom of the melt reached an outer face.\nThreshold shift from the blank: −0.23 ± 0.08 V. Single cells scatter by 0.92 V, with quartiles of −0.85, −0.22 and +0.30 V.\nThat is a dipole of −0.08 ± 0.03 D for each added cation, counted positive where the hafnia's side is positive.\nFrom the stack with no layer, the shift would be +0.04 ± 0.08 V. The check against measurements didn't settle which zero is better. The two zeros give opposite signs here.\nFormal ionic charges on the same atoms, with no electronic screening, would give +0.16 ± 0.38 V from the blank.\nIn 4 of the cells, HSE06 at fixed atoms moves the shift by +0.01 ± 0.01 V. That isn't included.\nNo measured shift was compared for Ho.\nNo measured shift was compared for W.\nHo: effective coordination number 5.3, with Ho–O bonds of 2.24 Å. Of its oxygens, 31% also bind Si and 44% Hf. Its depths have a standard deviation of 2.1 Å.\nW: effective coordination number 4.4, with W–O bonds of 1.83 Å. Of its oxygens, 15% also bind Si and 46% Hf. Its depths have a standard deviation of 1.5 Å.\nAgainst the stack with no layer, Si–O–Si bridges change by −0.2 ± 0.2 a cell, and oxygens on just one Si by +0.6 ± 0.4. Against the blank, whose HfO₂ itself opens about two bridges, they change by +1.8 ± 0.2 and −3.5 ± 0.3.\nThickness added to the stack with no layer: +3.40 ± 0.03 Å. The melt was held 3.41 Å taller, by an assumed 47.0 Å³ for each added cation with its oxygen, so this thickness mostly repeats an input.\nGap of the whole slab: 3.93 ± 0.05 eV, against 5.09 in the blank. It is r²SCAN's mean of 2.89 eV, plus the 1.05 eV that HSE06 adds in 4 of the cells.\nIn r²SCAN the highest filled state lies 95% on O, with 36% in the two unmelted outer layers. In r²SCAN the lowest empty state lies 55% on W, 39% on O, with 0% in the two unmelted outer layers. A state's shares are as our DFT code divides it among the atoms, and another division would give other shares.\nEnergy to take in a cation from Ho₂O₃ (space group 206, relaxed in r²SCAN in VASP) and WO₃ (space group 14, relaxed in r²SCAN in VASP): −0.12 ± 0.03 eV. It includes what the fast quench leaves in the glass.\nThe learned potential is poor for open 4f shells, so it melted Y in place of Ho, and only the DFT relaxation tells the two apart. There Ho is trivalent, with its 4f electrons held in the core, so their levels are left out of the gap.\nr²SCAN's root mean square force on the melted atoms was 0.22 eV/Å before it relaxed them. The largest force left in a cell has a median of 0.10 eV/Å, and is at most 3.05.", "notes_on_the_results": {"known_limit": "Where our DFT code holds a lanthanide's 4f shell in the core, it uses pslibrary's PAW files with an added f projector. That projector was set by agreement with VASP, so a repeat in VASP isn't wholly independent. "}, "run_times": ["melt and quench of 2 cells with the learned potential PET-MAD, 64 runs (170 atoms): 2,266 to 6,085 s each on 4 vCPUs (AMD EPYC, Intel Xeon).", "r²SCAN relaxation in our DFT code, 127 runs (170 atoms): 151 to 2,371 s each on 16 vCPUs (AMD EPYC, Intel Xeon).", "HSE06 single point in our DFT code, 4 runs (170 atoms): 523 to 592 s each on 16 vCPUs (AMD EPYC)."]}